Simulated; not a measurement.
{"formula": "LaGaP", "space_group": "C2/m", "property": "optical response and colour of a metal", "method": {"name": "r²SCAN+rVV10", "program": "dft", "known_error": "In our tests on 21 metals, its reflectance near 633 nm missed the measured one by 4 percentage points in the median, but by 19 to 28 in copper, TiN and AuAl₂, and in an earlier test by 38 in VN."}, "notes": ["The spectrum is that of independent particles, without local fields or spin–orbit coupling. The free electrons' damping isn't calculated, but taken as 0.1 eV. The transitions between bands are smeared by 0.1 eV, and their lifetimes, which would smooth peaks and dips, are left out.", "A reflectance is a flat surface's at normal incidence, and the colour is that of its mirror reflection in daylight. They and ε are means over polarisations. The film is free-standing and has that mean ε, and the sunlight is AM1.5G. The sphere is far smaller than the wavelength, and a value for a range is a mean over photon energy. The dip is the lowest clear local minimum from 390 to 750 nm, and its place is only rough.", "r²SCAN+rVV10 misplaces the f levels of La, so the transitions from or to them are unreliable.", "The lowest plasmon is taken as the first energy at which ε₁ rises through zero with an ε₂ under 2, or under 5 if that zero is sharp. The strongest peak of energy loss can lie far higher. Over 8 eV ε₁ often grazes zero, so the plasmon can be many eV wide, and another zero could have counted. Its energy hasn't been tested against measurement."], "structure": {"cell": {"a": 5.973, "b": 5.957, "c": 8.38, "beta": 94.31}, "sites": [["La", "4i", 0.2296, 0, 0.3135], ["Ga", "4i", 0.2818, 0, 0.9485], ["P", "4i", 0.2696, 0, 0.6663]], "relaxed_in": "r²SCAN+rVV10", "starting_structure": "a calculated one from the Alexandria database"}, "values": {"unscreened_plasma_energy_of_free_electrons_eV": 4.6, "least_unscreened_plasma_energy_over_polarisations_eV": 2.64, "polarisation_of_plasmon_and_onset": "in the direction in which the crystal conducts best", "lowest_plasmon_eV": 13.39, "interband_onset_eV": null, "reflectance_percent": {"450 nm": 34, "550 nm": 28, "633 nm": 26, "650 nm": 28}, "permittivity_at_633_nm": {"ε1": 2.4, "ε2": 5.3}, "dip_in_reflectance": {"wavelength_nm": 610, "reflectance_percent": 26}, "interband_ε2": {"0.5 eV": 20, "0.75 eV": 14, "1 eV": 15, "1.25 eV": 12, "1.5 eV": 8.2, "2 eV": 5.0, "3 eV": 9.9, "5 eV": 9.1}, "colour_CIELAB": {"L*": 60, "a*": 0, "b*": -8, "C*": 8}, "sunlight_absorbed_by_an_opaque_piece_percent": 49, "daylight_through_a_10_nm_film_percent": 54, "width_of_hyperbolic_range_eV": 0.41, "absorption_of_a_small_sphere_in_water_um2_per_um3": {"400 to 700 nm": 17, "700 to 1350 nm": 14}, "mean_interband_ε2_from_800_to_2500_nm": 14}, "ground_state": {"method": "r²SCAN+rVV10", "program": "dft", "energy_above_hull_meV_per_atom": 92, "magnetic_order": "none"}, "notes_on_the_results": {"notes": ["The free electrons' plasma energy is 4.60 eV (5.3 along b, 5.3 along a and 2.6 perpendicular to the ab plane). The plasmon is given for light polarised in the direction in which the crystal conducts best. That polarisation's ε₁ first rises through zero at 1.87 eV, but with an ε₂ of 4.2 that is too damped to count as a plasmon. With such a loss a zero counts only if its width is under a fifth of its energy, and this one's width is 0.72 eV. The lowest zero that is sharp, or has little loss, is the plasmon at 13.39 eV.", "Up to 8 eV, the mean ε₂ of the transitions between bands has a local peak of 12 at 3.6 eV. For light polarised in the direction in which the crystal conducts best, the ε₂ of the transitions between bands is already over 1 at 0.3 eV, the lowest energy that is looked at, so no onset is given. A clear window, in which it stays under 1 just above the plasmon, is looked for only where the plasmon lies under 5 eV.", "At 633 nm, depending on the polarisation, the reflectance runs from 24 to 30%, a contrast of 6 points.", "Between 0.5 and 5 eV, a small sphere of it in water absorbs with its most prominent peak at 1.61 eV, where its cross-section for each volume is 37 μm² per μm³ and ε is −3.8 + 3.5i for the polarisation that absorbs most. By 5 eV that cross-section has risen further, to 49. The sphere's plasmon needs ε₁ near −3.5 and a small ε₂.", "From 0.59 eV to 1.00 eV the crystal is hyperbolic: ε₁ is negative for one polarisation and positive for another, and in both larger in size than ε₂. The loss matters least at 0.84 eV, where ε is −41 + 17i along a and 27 + 11i perpendicular to the ab plane. Its lower end is set by the positive ε₁, and just beyond it ε is 9.0 + 9.6i perpendicular to the ab plane. Its upper end is set by the positive ε₁, and just beyond it ε is 29 + 31i perpendicular to the ab plane."]}, "run_times": {"this_property": ["r²SCAN+rVV10 single point with independent-particle optics (6 atoms, 400 k-points, 100-point k-mesh for the optics, 97 bands, k·p interpolation between the k-points): 81 s on 4 vCPUs (AMD EPYC)."]}}